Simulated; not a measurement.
{"formula": "FeNi6Pd", "space_group": "P4/mmm", "property": "magnetic moments under pressure", "method": {"name": "r²SCAN, from cells of slightly less and more volume with the shape and atoms relaxed, at 0 K", "program": "dft", "known_error": "In our tests of r²SCAN on three strongly magnetic metals, the net moment's fall with pressure was within 12% of the measured one in two of them, but three times too small in YFe₂, and in 29 crystals whose d ln m/d ln V was 1 or more, another meta-GGA found no magnetic order in half, and typically differed by a factor of two in the rest."}, "notes": ["The remaining notes are on the crystal's structure and ground state.", "r²SCAN puts the magnetic metals Cr, Fe and Co too low in energy beside many of their compounds, so one that has been made can seem unstable, most of all where that element is among its competing phases.", "r²SCAN can give a metal moments that are too large, or that the real one lacks, and can choose the wrong order."], "structure": {"cell": {"a": 3.566, "c": 7.092}, "sites": [["Fe", "1a", 0, 0, 0], ["Ni", "1c", 0.5, 0.5, 0], ["Ni", "1d", 0.5, 0.5, 0.5], ["Ni", "4i", 0, 0.5, 0.2398], ["Pd", "1b", 0, 0, 0.5]], "relaxed_in": "r²SCAN", "starting_structure": "a calculated one from the Alexandria database"}, "values": {"log_moment_slope_with_log_volume": 0.6, "hydrostatic_bulk_modulus_GPa": 208}, "ground_state": {"method": "r²SCAN", "program": "dft", "energy_above_hull_meV_per_atom": 36, "magnetic_order": "ferromagnetic"}, "notes_on_the_results": {"notes": ["With 2% less and more volume (steps of 0.02 in ln V), and the shape and atoms relaxed, in the same magnetic order, the pressure changes by +4.37 and −3.94 GPa, which is a bulk modulus of 208 GPa. Each 1% of volume changes a by 0.34% and c by 0.33%.", "The integral of the spin density's size, which is 1.12 μB per atom, changes by −1.13% when squeezed and by +1.27% when stretched, so d ln m/d ln V is 0.60. The net moment changes by −0.065 and +0.080 μB per formula unit."]}, "run_times": {"this_property": ["r²SCAN relaxation in a fixed cell, 7 runs (8 atoms, 968 k-points, spin-polarised): from 7 s (2 steps) to 36 s (3 steps) on 16 vCPUs, summing to 2.2 min."]}}